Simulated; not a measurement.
{"material": "amorphous Al₇₆Hf₁₈La₆ oxide", "family": "amorphous high-κ oxides", "design": {"base": "Al", "second": "Hf", "second_percent": 18, "third": "La", "third_percent": 6, "fourth": null, "fourth_percent": 0, "nitrogen": 0}, "nominal_atomic_percent": {"Al": 29.34, "Hf": 6.95, "La": 2.32, "O": 61.39}, "method": "One cell of this glass, which learned potentials quenched from the melt and DFT then relaxed. One cell's values scatter about the glass's. Springs kept the hot anions from pairing. So fast a quench leaves more disorder than a real glass has, and the composition may really crystallise or unmix. VASP then calculated the cells in r²SCAN+rVV10 at one k-point, without spin. A cell counts as relaxed if no force is over 0.15 eV/Å. A learned potential proposes how the ions follow a strain or a field, and directions in which it slides are pinned. That can leave one cell's modulus a fifth too high. The moduli are Voigt's averages, an upper bound. Neighbours are counted within 1.32 times the cation's usual distance to its three nearest anions, and their means are over the cations. The mean bond length averages each kind of bond's median. The formation energy is from the elements' crystals and molecules, whose runs had their own cutoff and k-meshes, with no correction. The electrons' responses are plain r²SCAN's. The spectrum is of independent electrons on a finer mesh, with the empty bands raised by HSE06's shift. Tauc's line is fitted where α is 30,000 to 200,000 per cm, and no gap is given where it ends well below the cells' lowest transitions. The index is at 633 nm, from ε∞ in a finite field, with that spectrum's dispersion.", "check_against_measurements": {"summary": "Against measurements on dense films and bulk glasses of oxides and oxynitrides, this method's mean error, and its root-mean-square error in a change, were: density 1% low and 5% (45 cases); Young's modulus 18% low and 21% (29 cases); index 1% high and 3% (34 cases); dielectric constant κ 3% low and 37% (76 cases); Tauc gap 13% low and 23% (31 cases, and 1 with no value). Over amorphous materials of all sorts, they were 1% high and 2% for 50 bond lengths, and 1% high and 13% for 53 coordination numbers. No formation energy or thermal conductivity was compared.", "properties": {"density": {"bar": "met", "least_change_taken_as_resolved": "12%"}, "Young's modulus": {"bar": "missed, with an error in a change of 21% (23% among films), against a bar of 11% and 64% for predicting no change", "least_change_taken_as_resolved": "26%"}, "refractive index": {"bar": "missed, with an error in a change of 4.1% among films, against a bar of 3.5% and 19% for predicting no change", "least_change_taken_as_resolved": "7%"}, "dielectric constant κ": {"bar": "missed, with an error in a change of 37% (45% among films), against a bar of 15% and 90% for predicting no change", "least_change_taken_as_resolved": "57%"}, "Tauc gap": {"bar": "missed, with an error in a change of 23%, against a bar of 9% and 39% for predicting no change", "least_change_taken_as_resolved": "26%"}, "mean bond length": {"bar": "missed, with an error in a change of 2.7% among films, against a bar of 2% and 22% for predicting no change", "least_change_taken_as_resolved": "4%"}, "mean coordination number": {"bar": "missed, with an error in a change of 13% (15% among films), against a bar of 10% and 69% for predicting no change", "least_change_taken_as_resolved": "17%"}}}, "atoms_in_the_cell": {"Al": 29, "Hf": 7, "La": 3, "O": 62}, "density_g_per_cm3": 4.875, "youngs_modulus_gpa": 124.565, "mean_coordination": 5.051, "mean_bond_length_angstrom": 1.94, "formation_energy_ev_per_atom": -3.363, "static_dielectric_constant": 11.799, "refractive_index": 1.798, "tauc_gap_ev": 5.929, "bulk_modulus_gpa": 110.432, "shear_modulus_gpa": 47.471, "electronic_dielectric_constant": 3.173, "hse06_gap_between_levels_at_gamma_ev": 5.443, "failures": [], "structure_from_the_learned_potential": {"cubic_cell_side_angstrom": 10.542, "positions_angstrom": {"Al": [[6.489, 5.451, 9.141], [7.408, 10.223, 8.547], [5.571, 3.018, 9.784], [1.104, 9.191, 1.695], [2.406, 10.302, 9.862], [5.394, 0.223, 0.236], [2.771, 2.637, 9.577], [9.29, 5.363, 7.708], [10.188, 10.248, 7.134], [6.328, 4.99, 1.73], [7.268, 7.546, 1.881], [2.006, 8.176, 7.777], [2.17, 1.323, 5.652], [4.791, 1.126, 7.324], [7.675, 8.692, 5.887], [0.051, 3.896, 10.408], [3.305, 4.058, 1.548], [8.767, 9.665, 2.104], [1.161, 5.957, 2.09], [1.423, 5.033, 7.627], [3.302, 5.609, 9.626], [9.735, 2.885, 6.25], [7.506, 0.987, 5.97], [10.325, 0.723, 9.975], [3.732, 9.445, 5.348], [3.339, 6.664, 5.318], [6.878, 3.703, 6.747], [6.381, 10.166, 3.406], [6.017, 6.429, 5.407]], "Hf": [[5.09, 8.354, 8.179], [3.665, 0.148, 2.574], [9.091, 4.533, 2.89], [1.044, 4.521, 4.846], [8.178, 1.942, 1.299], [1.289, 2.279, 2.449], [4.024, 7.307, 2.516]], "La": [[10.039, 7.539, 9.936], [0.198, 7.957, 4.789], [4.914, 3.11, 4.263]], "O": [[5.19, 0.949, 3.715], [0.382, 8.688, 7.916], [9.205, 1.236, 6.34], [7.791, 0.604, 2.71], [4.848, 7.259, 6.513], [4.524, 9.959, 6.846], [9.848, 2.71, 2.273], [7.059, 8.763, 7.57], [10.294, 9.24, 2.903], [4.567, 8.917, 3.869], [6.434, 1.687, 0.112], [10.24, 5.059, 1.173], [6.011, 9.717, 9.537], [2.849, 5.814, 0.89], [4.762, 4.604, 2.392], [8.571, 3.869, 7.162], [4.077, 3.665, 10.505], [1.551, 0.407, 2.087], [0.731, 7.463, 1.292], [1.545, 1.247, 9.358], [2.17, 6.581, 8.516], [9.289, 0.284, 0.816], [6.914, 10.111, 5.173], [2.328, 6.82, 3.687], [8.002, 6.167, 8.608], [7.723, 5.941, 2.421], [6.087, 3.892, 8.299], [0.852, 9.662, 10.468], [6.642, 0.976, 7.575], [7.586, 7.078, 5.354], [1.868, 4.39, 2.836], [2.571, 4.191, 8.706], [2.881, 8.835, 1.871], [9.177, 10.504, 8.703], [6.819, 2.469, 5.513], [3.364, 2.318, 2.359], [5.691, 6.914, 1.433], [8.379, 8.332, 0.783], [1.63, 3.223, 0.503], [9.618, 3.78, 4.714], [0.768, 3.5, 6.721], [4.349, 1.836, 8.873], [2.712, 0.045, 4.506], [3.756, 1.971, 6.179], [6.579, 4.495, 0.062], [3.175, 9.038, 8.839], [7.492, 8.735, 3.11], [2.528, 8.172, 6.016], [10.521, 4.99, 8.978], [0.023, 5.955, 6.577], [1.469, 2.486, 4.481], [4.725, 6.385, 4.221], [9.311, 9.225, 5.98], [1.176, 0.377, 6.673], [3.656, 0.407, 0.366], [2.526, 5.28, 6.022], [4.956, 6.437, 9.167], [10.503, 5.897, 3.607], [5.524, 9.974, 1.764], [9.598, 2.449, 10.165], [7.325, 3.506, 2.406], [6.012, 4.78, 5.767]]}}, "structure_relaxed_by_dft": {"cubic_cell_side_angstrom": 10.543, "positions_angstrom": {"Al": [[6.498, 5.453, 9.146], [7.412, 10.23, 8.557], [5.575, 3.023, 9.795], [1.104, 9.189, 1.683], [2.407, 10.311, 9.851], [5.389, 0.225, 0.242], [2.779, 2.638, 9.579], [9.295, 5.363, 7.691], [10.188, 10.247, 7.129], [6.325, 4.991, 1.742], [7.26, 7.55, 1.87], [2.009, 8.173, 7.779], [2.167, 1.326, 5.651], [4.789, 1.121, 7.336], [7.672, 8.681, 5.888], [0.053, 3.897, 10.401], [3.3, 4.056, 1.548], [8.766, 9.665, 2.106], [1.159, 5.962, 2.078], [1.434, 5.027, 7.622], [3.311, 5.608, 9.623], [9.74, 2.88, 6.239], [7.496, 0.983, 5.962], [10.323, 0.726, 9.975], [3.743, 9.446, 5.359], [3.352, 6.667, 5.328], [6.875, 3.693, 6.751], [6.374, 10.163, 3.408], [6.011, 6.421, 5.412]], "Hf": [[5.097, 8.364, 8.187], [3.655, 0.164, 2.578], [9.093, 4.542, 2.889], [1.053, 4.532, 4.839], [8.179, 1.946, 1.305], [1.277, 2.28, 2.442], [4.018, 7.309, 2.526]], "La": [[10.037, 7.536, 9.919], [0.221, 7.962, 4.793], [4.881, 3.121, 4.277]], "O": [[5.189, 0.956, 3.709], [0.384, 8.688, 7.911], [9.198, 1.231, 6.331], [7.793, 0.599, 2.709], [4.851, 7.273, 6.506], [4.525, 9.958, 6.86], [9.846, 2.722, 2.281], [7.062, 8.768, 7.575], [10.296, 9.213, 2.894], [4.578, 8.912, 3.882], [6.431, 1.688, 0.123], [10.243, 5.06, 1.164], [6.01, 9.721, 9.542], [2.846, 5.814, 0.893], [4.758, 4.594, 2.397], [8.573, 3.872, 7.14], [4.076, 3.664, 10.512], [1.529, 0.406, 2.1], [0.742, 7.463, 1.266], [1.544, 1.26, 9.359], [2.174, 6.577, 8.51], [9.293, 0.285, 0.822], [6.91, 10.102, 5.174], [2.329, 6.823, 3.699], [8.015, 6.165, 8.612], [7.722, 5.949, 2.42], [6.104, 3.887, 8.31], [0.855, 9.676, 10.463], [6.64, 0.97, 7.574], [7.585, 7.063, 5.367], [1.868, 4.397, 2.832], [2.576, 4.189, 8.706], [2.872, 8.84, 1.892], [9.182, 10.506, 8.697], [6.809, 2.467, 5.508], [3.35, 2.321, 2.356], [5.681, 6.905, 1.44], [8.378, 8.334, 0.771], [1.628, 3.225, 0.505], [9.634, 3.782, 4.707], [0.773, 3.498, 6.714], [4.355, 1.837, 8.883], [2.719, 0.045, 4.514], [3.752, 1.962, 6.189], [6.569, 4.498, 0.069], [3.177, 9.037, 8.844], [7.488, 8.734, 3.102], [2.537, 8.175, 6.024], [10.525, 4.985, 8.967], [0.041, 5.95, 6.567], [1.5, 2.499, 4.475], [4.729, 6.373, 4.218], [9.31, 9.216, 5.979], [1.169, 0.382, 6.669], [3.647, 0.411, 0.368], [2.541, 5.272, 6.021], [4.958, 6.437, 9.161], [10.51, 5.904, 3.595], [5.507, 9.969, 1.769], [9.595, 2.45, 10.18], [7.326, 3.513, 2.401], [5.989, 4.775, 5.789]]}}, "run_times": ["melt and quench on the learned potential PET-MAD-S 1.6 (with VASP's single points, to correct its pressure), 6 runs (101 atoms): 6,147 to 8,657 s each on 4 vCPUs (AMD EPYC).", "r²SCAN+rVV10 relaxation in VASP, 6 runs (101 atoms): 241 to 598 s each on 16 vCPUs (AMD EPYC).", "r²SCAN response to a field in VASP, 4 runs (101 atoms): 1,224 to 1,772 s each on 16 vCPUs (AMD EPYC).", "r²SCAN+rVV10 force constants in VASP, 4 runs (101 atoms): 571 to 893 s each on 16 vCPUs (AMD EPYC).", "r²SCAN+rVV10 elastic constants in VASP, 6 runs (101 atoms): 935 to 1,313 s each on 16 vCPUs (AMD EPYC).", "HSE06 levels in VASP, 4 runs (101 atoms): 147 to 249 s each on 16 vCPUs (AMD EPYC, Intel Xeon).", "r²SCAN optical spectrum in VASP, 4 runs (101 atoms): 574 to 758 s each on 16 vCPUs (AMD EPYC)."]}